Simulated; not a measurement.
{"material": "amorphous Ge₃₉Se₅₃S₈", "nominal_atomic_percent": {"Ge": 39.0, "S": 8.0, "Se": 53.0}, "how_its_cells_were_made": "A learned potential (a NEP) cooled 6 melts of about 100 atoms (starting temperature 1200 K) at 0.7 K/ps, under 0.3 GPa, and another, PET-MAD, annealed them. VASP, in r²SCAN+rVV10 without spin, then relaxed each glass's atoms and volume at 0 K. The melts were cooled under a load, which was chosen to bring six trial glasses near their measured densities. So fast a quench leaves more disorder than a real glass has, and the composition may really crystallise or unmix.", "cell": "Number 2 of 6. One cell's values scatter about the glass's.", "atoms_in_the_cell": {"Ge": 39, "S": 8, "Se": 53}, "structure": {"method": "A learned potential's quench, last relaxed in r²SCAN+rVV10 by our DFT code.", "cubic_cell_side_angstrom": 14.155, "positions_angstrom": {"Ge": [[6.91, 12.16, 13.68], [0.3, 11.67, 9.06], [12.77, 3.85, 11.77], [4.25, 6.34, 11.36], [1.1, 8.86, 7.14], [7.93, 8.4, 3.38], [9.29, 8.85, 6.57], [7.04, 0.3, 12.71], [4.47, 4.63, 14.12], [9.85, 9.68, 9.96], [14.02, 0.22, 1.79], [1.94, 11.03, 12.58], [10.07, 6.42, 1.47], [5.48, 4.47, 4.94], [3.19, 1.58, 5.12], [10.63, 3.68, 5.67], [10.07, 1.44, 10.91], [8.83, 2.55, 7.29], [10.63, 4.92, 3.4], [7.53, 11.46, 8.13], [6.09, 9.75, 10.92], [13.06, 3.12, 3.33], [0.83, 0.19, 12.61], [13.58, 6.94, 1.73], [3.44, 3.82, 7.72], [1.09, 9.63, 3.72], [10.82, 4.61, 8.89], [9.93, 13.75, 1.02], [4.17, 0.37, 0.54], [6.85, 0.96, 2.45], [1.95, 3.32, 10.94], [3.22, 6.7, 5.32], [1.79, 0.67, 8.33], [2.14, 12.04, 6.13], [12.09, 12.09, 11.63], [14.06, 3.59, 14.02], [8.6, 11.9, 4.72], [2.27, 8.22, 14.08], [6.56, 5.31, 1.45]], "S": [[12.3, 2.19, 5.17], [8.09, 1.25, 0.37], [9.58, 11.64, 8.97], [0.14, 12.53, 6.97], [2.01, 2.83, 13.1], [10.64, 3.09, 12.23], [12.74, 12.96, 9.72], [13.89, 9.22, 5.44]], "Se": [[4.63, 8.15, 9.84], [3.67, 13.74, 6.83], [11.25, 3.13, 1.83], [6.91, 10.5, 3.81], [11.6, 9.78, 11.57], [5.88, 11.81, 9.76], [3.6, 2.11, 9.64], [13.49, 9.26, 2.11], [0.97, 2.28, 2.7], [4.71, 0.76, 12.45], [12.04, 5.8, 10.53], [4.45, 7.28, 13.54], [1.48, 6.18, 0.92], [13.06, 1.26, 13.84], [14.02, 2.58, 10.08], [1.18, 8.73, 12.08], [7.68, 1.5, 10.75], [5.45, 6.45, 6.23], [2.22, 12.16, 10.25], [9.51, 13.72, 3.56], [2.03, 13.52, 0.66], [10.15, 13.44, 12.03], [7.32, 4.03, 3.46], [8.84, 7.01, 5.14], [6.03, 7.46, 2.38], [3.33, 4.67, 3.94], [5.62, 12.84, 1.52], [4.67, 2.22, 1.84], [13.75, 12.05, 13.31], [3.11, 10.11, 7.07], [11.97, 6.61, 0.05], [3.09, 8.38, 3.59], [11.01, 2.07, 8.73], [2.06, 5.68, 10.61], [5.66, 4.53, 11.85], [8.48, 4.6, 8.62], [8.2, 8.86, 11.45], [8.54, 5.3, 0.09], [9.72, 8.69, 1.88], [5.34, 10.46, 13.09], [10.58, 8.06, 8.36], [10.44, 10.6, 5.45], [9.0, 11.51, 0.3], [7.1, 9.29, 7.37], [13.94, 9.34, 9.05], [5.33, 2.55, 6.37], [7.51, 13.14, 6.48], [11.95, 5.25, 6.93], [13.1, 5.62, 3.78], [2.76, 10.1, 1.17], [1.49, 2.61, 6.63], [1.82, 11.94, 3.79], [1.65, 6.56, 7.13]]}}, "density": {"method": "The volume that VASP's r²SCAN+rVV10 gave after the learned potential's quench.", "known_error": "It was about 4% under the measured density in 32 chalcogenide glasses and films.", "g_per_cm3": 4.26}, "thermal_conductivity": {"method": "Calculated by the harmonic theory of Allen and Feldman, in r²SCAN+rVV10 without spin, by our plane-wave PAW DFT code. That relaxed the cell's atoms again at its volume, to 0.003 eV/Å, and found its force constants by perturbation theory, at 300 eV and Γ. They were interpolated to 4×4×4 wavevectors, with the long-ranged forces of the Born charges. A mode's diffusivity sums its couplings to the others by the heat flux, and we gave that sum's delta function a Gaussian's standard deviation of 0.44 meV, which is four spacings of the lower half of the modes. The modes have Bose–Einstein statistics, and the structure is frozen at every temperature. Anharmonicity, the long free paths of sound waves, any electrons' heat and a film's interfaces are left out.", "known_error": "It usually reads low, and it failed its check on changes. For about 35 chalcogenide glasses and films at room temperature, it gave a median of about 0.75 of the measured value, and 0.6 to 1.15 for eight in ten. Most bulk selenides read about 0.7, as did Ge₂Sb₂Te₅, the best-measured film, while one laboratory's films and two Te-rich glasses mostly read high. It followed the changes among bulk Ge–Ga–Se glasses, but among like tellurides it did worse than assuming none. Other temperatures are unchecked, and many such glasses soften or crystallise below 600 K.", "at_300_k_w_per_m_k": 0.162, "along_x_y_and_z_at_300_k_w_per_m_k": [0.138, 0.157, 0.19], "by_temperature_w_per_m_k": {"100 K": 0.142, "150 K": 0.153, "200 K": 0.158, "250 K": 0.16, "300 K": 0.162, "400 K": 0.163, "500 K": 0.164, "600 K": 0.164}}, "dielectric_response": {"method": "Perturbation theory in r²SCAN+rVV10 by our DFT code, on one shifted k-point, with the ions' part from the harmonic modes at Γ. One soft mode can dominate that part in a cell.", "known_error": "These weren't checked against measurements, and defect levels in a quenched cell's gap can inflate them. In 99 chalcogenide cells the electronic constant was a median 6% above that of a method in VASP, and the static one 9%.", "electronic_dielectric_constant": 7.43, "static_dielectric_constant": 14.6, "mean_born_charges_e": {"Ge": 2.37, "S": -1.74, "Se": -1.48}}, "run_times": ["r²SCAN+rVV10 relaxation, perturbation theory with a field and Allen–Feldman sums in our DFT code (100 atoms): 987 s on 16 vCPUs (AMD EPYC)."]}